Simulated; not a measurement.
{"formula": "BaSr2O3", "space_group": "Immm", "property": "point defect", "of": {"defect": "La on Sr's site"}, "method": {"name": "DD-RSH-CAM supercell at one k-point, with the atoms held where r²SCAN left them after a search in PBEsol, and corrected for its size", "program": "VASP 6.6.1, with our DFT code for the band gap and the permittivities, and pydefect 0.10.1 for the correction", "known_error": "Seventeen donors' levels were 0.19 eV from measured ones on average, but the six deeper than 0.1 eV were 0.4 off and the worst 1.7."}, "notes": ["Charges from +2 to −1 were calculated, in a supercell of 54 atoms whose images lie 11.2 Å apart. There, at one mean-value k-point, away from Γ, VASP relaxed twelve defect structures with PBEsol, and then, with r²SCAN, the best at each charge that the defect held. A relaxation stops, often at its first step in the second functional, once it is predicted to gain under 4 meV more in the first or 8 meV in the second, and that gain is counted. One that runs out of steps may have up to 50 meV left. The size correction (after Kumagai and Oba) uses a static permittivity of 24 to 33 by axis.", "Only the nearest neighbours are listed, so longer bonds may be left out.", "The remaining notes are on the crystal's structure and ground state.", "The gap in r²SCAN is typically 20 to 30% too narrow, by our tests."], "caution": "Some of these results are doubtful; see the notes after them.", "values": {"host_band_gap_eV": 5.39, "stable_charges": [1, 0], "transition_levels": [{"charges": "+1/0", "above_valence_band_eV": 5.39, "below_conduction_band_eV": 0.0, "kind": "shallow donor"}]}, "structure": {"cell": {"a": 3.726, "b": 5.301, "c": 11.267}, "sites": [["Ba", "2a", 0, 0, 0], ["Sr", "4i", 0, 0, 0.3316], ["O", "2d", 0.5, 0, 0.5], ["O", "4j", 0.5, 0, 0.1783]], "relaxed_in": "r²SCAN", "starting_structure": "a calculated one from the Alexandria database"}, "ground_state": {"method": "r²SCAN", "program": "our DFT code", "energy_above_hull_meV_per_atom": 25, "magnetic_order": "none"}, "notes_on_the_results": {"notes": ["VASP then ran DD-RSH-CAM on two of the defect's structures and on the perfect cell, with the atoms held. Those are the states that were stable in r²SCAN or might become so, with any other spin that lay lowest in PBEsol but that neither of the two could hold, and the hybrid hasn't tested any other charge. The valence-band top is the perfect cell's highest level, moved by r²SCAN's step from its k-point to the true top, and the gap of 5.4 eV is DD-RSH-CAM's by our DFT code. DD-RSH-CAM's share of exact exchange falls from 100% at short range to 27% at long range, which is the inverse of the crystal's electronic permittivity, and is half way between at 0.3 Å.", "As the Fermi level rises through the gap, the defect's charge goes from +1 to 0. (+1/0) is shallow: no deeper state of its electron was found, and a hydrogen-like model with a calculated band mass of 0.5 free-electron masses binds it by under 0.01 eV. No negative state was found to be stable in the gap.", "Counting from the valence-band top, the study from r²SCAN's energies, in HSE06's gap of 3.9 eV, has (+1/0) shallow, under 0.01 eV from the conduction-band bottom by a hydrogen-like model.", "At a charge of +1, it has 6 O at 2.44 to 2.52 Å, where Sr had 6 O at 2.54 to 2.66 Å.", "In DD-RSH-CAM some of the charge is in a band at a charge of 0, so that state is left out.", "Where La has a partly filled d or f shell, its levels are less sure, since its structures and spins come from semilocal functionals, and a hybrid too can misplace such a shell. At a charge of −1 the extra electrons spread widely from each of the search's usual starting structures that settled in PBEsol, whose conduction band lies too low. So four distorted starting structures were relaxed again at a k-point where that band lies 0.28 eV higher. None gave a settled structure with those electrons localised in the gap. A DX centre isn't ruled out.", "These further numbers aren't settled. A state at a charge of 0 isn't counted, since some of the charge is in a band. If it is counted, then by DD-RSH-CAM's own states, at +1 and 0, (+1/0) lies 0.31 eV below the conduction-band bottom. The energy of so spread an electron depends on the cell. At its one k-point, the perfect crystal's lowest empty level lies 0.35 eV above the conduction-band bottom, and the electron gains up to 0.48 eV by exchange with itself.", "A shallow level's depth isn't the hybrid's own, since the model takes its mass and permittivity from the study in r²SCAN. In our tests on nine oxides of Zn, Cd or main-group metals, DD-RSH-CAM's gap was always wider than the measured one, by 0.7 eV on average. So this gap may be too wide, and levels may lie nearer one edge or both than is given.", "Another form of this crystal is 4 meV per atom lower, so this one may be unstable to a distortion that this supercell can't hold."]}, "run_times": {"this_property": ["Our DFT code, r²SCAN DFPT permittivity and Born charges with their ground state (6 atoms, 135 k-points, further k-points of its own for the field's response): 23 s on 4 vCPUs (AMD EPYC).", "Our DFT code, RPA@r²SCAN dielectric matrix at one q-point with its ground state (6 atoms, 9 k-points, 999 empty bands, 150 eV screening cutoff): 11 s on 16 vCPUs (Intel Xeon).", "Our DFT code, DD-RSH-CAM single point (6 atoms, 72 k-points): 28 s on 16 vCPUs (Intel Xeon).", "Our DFT code, DD-RSH-CAM's screened stand-in single point with band energies (6 atoms, 72 k-points, bands at 1 k-point): 43 s on 16 vCPUs (Intel Xeon).", "Our DFT code, r²SCAN single point (6 atoms, 72 k-points): 7 s on 4 vCPUs (AMD EPYC).", "Our DFT code, HSE06 single point with band energies (6 atoms, 72 k-points, bands at 1 k-point): 9 s on 16 vCPUs (AMD EPYC).", "Our DFT code, r²SCAN single point with band energies (6 atoms, 243 k-points, bands at 4 k-points): 8 s on 4 vCPUs (AMD EPYC).", "Our DFT code, r²SCAN DFPT Γ-point phonons, permittivity and Born charges with their ground state (6 atoms, 135 k-points, further k-points of its own for the field's response): 19 s on 16 vCPUs (AMD EPYC).", "pydefect, finite-size charge corrections, 12 runs: 2 to 3 s each on 4 vCPUs (AMD EPYC), summing to 29 s.", "Its runs, timed or not, include those on the perfect crystal, and the semilocal search for the defect's structures."]}}